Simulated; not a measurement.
{"step": "Ti(CH3)Cl2* → Ti(CH3)Cl* + Cl*", "face": "Ti₅Si₃(0001)", "about": "Part of a network of reactions for the thermal atomic layer deposition of Ti5Si3 on itself. The slab was cut from the crystal at rev-vdW-DF2's lattice (a = 7.444, c = 5.105 Å), and is 7.7 Å thick, with its lowest 53% of atoms held and Si and Ti outermost. In rev-vdW-DF2 it had the lowest surface energy of 13 endings of 3 low-index faces that aren't polar, each in its smallest cell, at chemical potentials midway between those of the film's equilibria with its two neighbouring solids. It's a magnet in rev-vdW-DF2, with up to 0.3 μB on an atom, and the learned potentials that proposed its structures take no spin. In rev-vdW-DF2's tests of this slab with Cl, CO and an adatom, a finer k-mesh than the energies' moved an energy of adsorption by up to 0.005 eV (0.2%), and more held layers by 0.08 eV (3.8%), where the percentages are of those energies' mean size. The moments lie in the slab's held underside, and the calculated crystal has none. They vary by a few μB a cell with the method and the k-mesh, at little cost in energy. r²SCAN+rVV10 would make the clean slab a stronger magnet, and 10 meV an atom lower than without spin, but that state isn't used.", "method": "Plane-wave PAW DFT in our DFT code. rev-vdW-DF2 made the structures and vibrations, from starts that learned potentials proposed, and r²SCAN+rVV10, optB88-vdW and RPBE are single points on those structures. optB88-vdW is close kin to rev-vdW-DF2, so their agreement shows little, and RPBE has no dispersion, so it binds large fragments too weakly. A star marks what is adsorbed. Each fragment is alone in its cell on a clean face, where a film that grows is crowded and rough. Energies are electronic, with no zero-point energy unless they say so. The slab is Ti54Si36, with its lowest 48 atoms held, in a cell of 1.44 nm² by 25 Å, with a dipole correction. Its k-mesh is 2×2 shifted for structures and 3×3 shifted for energies, which are extrapolated from a Gaussian smearing of 0.2 eV. Each energy had a search for lower electronic states. rev-vdW-DF2's also tested for a magnet, and the other methods have spin only where it found one. Wavenumbers are with the slab held still, so by the reduced mass the stretch of a bond to one of its atoms is too low, by up to about half where that atom is much the lighter. Reactants and products are each at their lowest found, and apart, from runs that aren't among those timed here. Atoms count as bonded within 1.22 times the sum of their covalent radii plus 0.1 Å, and hollows of different stacking aren't told apart.", "search": "The learned potential PET-MAD began 18 scans and 40 guesses with the bonds half made, and refined the lowest, which it also tried at 24 other places. Another learned potential climbed from 32 copies of the lowest tops. DFT tried 1 of the lowest paths, and a lower one may exist. Moves between sites and conformers are taken to be faster than the step. One calculator jumped between all these structures, which is the likely cause of any warning on its trajectory's energy.", "known_errors": ["Against 15 barriers of small molecules on Ru, Rh, Ir and NiAl, derived from measurements (three are those of functionals that match molecular beams, one of them RPBE), the mean absolute error was 0.41 eV (46% of the mean size) in rev-vdW-DF2, 0.50 (55%) in r²SCAN+rVV10, 0.35 (39%) in optB88-vdW and 0.16 (18%) in RPBE. On average rev-vdW-DF2 put the 7 from the gas 0.56 eV (77%) too low, the 5 splittings on the surface 0.29 eV (31%) too low and the 3 recombinations 0.28 eV (22%) too high. In rev-vdW-DF2, 29 differences between them of over 0.2 eV (0.87 on average) were 58% off, and 86% had the right sign. So rev-vdW-DF2 missed our pass mark (0.2 eV and 25%, with differences under 50% off and 85% right in sign). RPBE met it. Trends between faces are barely tested. No measured case had a halogen, a precursor or a large ligand, or was on Mo or a silicide.", "In all 26 whole reactions that were checked against tabulated enthalpies (of metal halides, carbonyls and RuO₄), all four methods put the way from the gaseous precursor to the film too far uphill, by a mean 1.6 to 1.9 eV a molecule (47% to 57% of the mean size). Their spread doesn't show this error, and how it's shared among the steps is unknown.", "A random 162 steps were searched again on PET-MAD alone, about three times as hard and from another seed. In rev-vdW-DF2 its top was over 0.1 eV lower (about 14% of a typical barrier) in 24, and that much higher in 11. Only 10 of the lower ones were converged saddles that lead to the products, and those were at most 0.5 eV lower.", "As a test of the program alone, VASP made r²SCAN+rVV10 single points on the same structures for 1099 steps of smaller fragments without spin. Its barriers differed from our DFT code's by a mean 0.004 eV (0.6% of their mean size), and by at most 0.03."], "outcome": "The top is a saddle that was converged on DFT's forces, with a negative curvature along its mode. DFT relaxations from its two sides gave the structures before and after it. Those could stop at 0.05 eV/Å, so either may be a shelf and no true minimum.", "top_above_the_reactants_eV": {"rev-vdW-DF2": 0.38, "r²SCAN+rVV10": 0.42, "optB88-vdW": 0.38, "RPBE": 0.44, "range": "0.06 eV, 15% of their mean size (0.04 eV without RPBE)"}, "reaction_energy_eV": {"rev-vdW-DF2": -0.55, "r²SCAN+rVV10": -0.54, "optB88-vdW": -0.49, "RPBE": -0.41, "range": "0.14 eV, 28% of their mean size (0.06 eV without RPBE)", "signs": "agree"}, "rates": {"about": "By transition-state theory, at kT/h over the highest in free energy of the top and the two sides, with no tunnelling, diffusion or count of equivalent paths. Where two fragments meet, a constant is per site, and is to be multiplied by both coverages. The adsorbate's atoms vibrate harmonically on a rigid slab, with imaginary modes and those under 50 cm⁻¹ raised to that, which understates the entropy of what is loosely bound.", "°C": [200, 300, 400], "forward": {"rev-vdW-DF2_zero_point_change_to_the_top_eV": -0.01, "rev-vdW-DF2_prefactor_over_the_top_at_300_°C_per_s": "2.7e+12", "log10_rate_constant_per_s": {"rev-vdW-DF2": [8.5, 9.2, 9.7], "r²SCAN+rVV10": [8.0, 8.8, 9.4], "optB88-vdW": [8.5, 9.2, 9.7], "RPBE": [7.8, 8.6, 9.2], "range": [0.7, 0.6, 0.5], "range_without_RPBE": [0.5, 0.4, 0.3]}}, "backward": {"rev-vdW-DF2_zero_point_change_to_the_top_eV": -0.01, "rev-vdW-DF2_prefactor_over_the_top_at_300_°C_per_s": "5.9e+12", "log10_rate_constant_per_s": {"rev-vdW-DF2": [3.0, 4.7, 5.9], "r²SCAN+rVV10": [2.6, 4.4, 5.7], "optB88-vdW": [3.6, 5.2, 6.3], "RPBE": [3.8, 5.4, 6.5], "range": [1.2, 1.0, 0.8], "range_without_RPBE": [1.0, 0.8, 0.6]}}}, "in_rev-vdW-DF2": {"apart": {"Ti(CH3)Cl2*": "Ti to 3 Si and 4 Ti; C to 1 Ti; Cl to 1 Ti (×2)", "Ti(CH3)Cl*": "Ti to 3 Si and 3 Ti; C to 1 Ti; Cl to 1 Ti", "Cl*": "Cl to 3 Ti"}, "along_the_path": {"before": {"eV_against_the_top_on_the_structures_mesh": -0.37, "parting_Ti1–Cl6_Å": 2.43, "bonded": "Ti to 3 Si and 4 Ti; C to 1 Ti; Cl to 1 Ti (×2)"}, "top": {"eV_against_the_top_on_the_structures_mesh": 0.0, "parting_Ti1–Cl6_Å": 2.94, "bonded": "Ti to 3 Si and 4 Ti; C to 1 Ti; Cl to 1 Ti (×2)"}, "after": {"eV_against_the_top_on_the_structures_mesh": -0.89, "parting_Ti1–Cl6_Å": 4.54, "bonded": "Ti to 3 Si and 4 Ti; C to 1 Ti; Cl to 3 Ti; Cl to 1 Ti"}}, "at_the_top": {"bonds_to_the_slab_Å": {"Ti1–Ti(s)": [2.59, 2.99, 3.08, 3.22], "Ti1–Si(s)": [2.67, 2.71, 2.83], "C2–Ti(s)": [2.36], "Cl6–Ti(s)": [2.43], "Cl7–Ti(s)": [2.44]}, "own_bonds_Å": {"Ti1–C2": 2.21, "C2–H3": 1.11, "C2–H4": 1.12, "C2–H5": 1.1, "Ti1–Cl6": 2.94, "Ti1–Cl7": 2.45}, "bader_charge_e": -0.6, "bader_charges_e": {"Ti1": 1.3, "C2": -0.54, "H3": -0.01, "H4": -0.01, "H5": 0.03, "Cl6": -0.7, "Cl7": -0.67}, "work_function_eV": {"clean": 4.54, "with_it": 4.45}, "d_band_centre_of_the_bonded_atoms_when_clean_eV": 1.02, "moment_of_the_cell_μB": {"clean": 2.07, "with_it": 1.47}, "largest_move_of_a_slab_atom_Å": 0.4, "wavenumbers_cm-1": "94i 79 90 117 124 128 180 188 211 232 269 295 389 558 590 1193 1316 1379 2772 2847 2975", "structure_Å": "Ti1 0.00 0.00 1.31; C2 0.18 -1.98 2.28; H3 0.85 -1.43 2.98; H4 0.66 -2.99 2.22; H5 -0.79 -2.14 2.77; Cl6 1.28 2.56 1.97; Cl7 -1.97 0.94 2.42; Ti(s) 0.08 -0.03 -1.27; Ti(s) 2.18 1.86 -0.17; Ti(s) 0.50 -2.66 0.04; Ti(s) -2.65 0.96 0.07; Si(s) 2.21 -0.78 0.04; Si(s) -1.79 -1.41 -0.15; Si(s) -0.45 2.22 -0.37"}}, "doubts": ["Some of these results are doubtful; see the notes after them."], "notes_on_the_results": {"doubts": ["Ti(CH3)Cl2* has no spin in r²SCAN+rVV10, which would make the slab a stronger magnet. Its energy includes rev-vdW-DF2's change with spin less the clean slab's, of -0.03 eV.", "Ti(CH3)Cl2* had the program's warning on its electronic state: unconfirmed state.", "Ti(CH3)Cl* has no spin in r²SCAN+rVV10, which would make the slab a stronger magnet. Its energy includes rev-vdW-DF2's change with spin less the clean slab's, of -0.04 eV.", "Ti(CH3)Cl* had the program's warning on its electronic state: unconfirmed state.", "Cl* has no spin in r²SCAN+rVV10, which would make the slab a stronger magnet. Its energy includes rev-vdW-DF2's change with spin less the clean slab's, of -0.03 eV.", "Cl* had the program's warning on its electronic state: unconfirmed state.", "The top has no spin in r²SCAN+rVV10, which would make the slab a stronger magnet. Its energy includes rev-vdW-DF2's change with spin less the clean slab's, of -0.02 eV.", "The top had the program's warning on its electronic state: unconfirmed state."]}, "run_times": ["a search for a fragment's poses with the learned potential PET-MAD (97 atoms): 604 s on 16 vCPUs (AMD EPYC).", "a search for a step's saddles with the learned potential PET-MAD (97 atoms): 746 s on 16 vCPUs (AMD EPYC).", "rev-vdW-DF2 search for a saddle and its ends in our DFT code, with the learned potential PET-MAD choosing the steps (97 atoms): 1,686 s on 16 vCPUs (Intel Xeon).", "rev-vdW-DF2 relaxation of a slab in our DFT code (90 atoms): 360 s on 16 vCPUs (AMD EPYC).", "rev-vdW-DF2 single point on a slab in our DFT code, with a search for lower electronic states, 5 runs (90 to 97 atoms): 38 to 9,352 s each on 16 vCPUs (AMD EPYC, Intel Xeon).", "r²SCAN+rVV10 single point on a slab in our DFT code, with a search for lower electronic states, 2 runs (90 to 97 atoms): 334 to 553 s each on 16 vCPUs (Intel Xeon).", "optB88-vdW single point on a slab in our DFT code, with a search for lower electronic states, 2 runs (90 to 97 atoms): 889 to 3,373 s each on 16 vCPUs (AMD EPYC, Intel Xeon).", "RPBE single point on a slab in our DFT code, with a search for lower electronic states, 2 runs (90 to 97 atoms): 1,175 to 4,552 s each on 16 vCPUs (AMD EPYC, Intel Xeon).", "searches for saddles and their ends with a learned potential, and not DFT (97 atoms): 26 s on one shared H100.", "rev-vdW-DF2 force constants of an adsorbate by finite differences in our DFT code, 2 runs (97 atoms): 695 to 887 s each on 16 vCPUs (AMD EPYC)."]}